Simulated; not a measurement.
{"formula": "MgRh2Al2", "space_group": "P4/mbm", "property": "optical response and colour of a metal", "method": {"name": "r²SCAN", "program": "dft", "known_error": "In our tests on 21 metals, its reflectance near 633 nm missed the measured one by 4 percentage points in the median, but by 19 to 28 in copper, TiN and AuAl₂, and in an earlier test by 38 in VN."}, "notes": ["The spectrum is that of independent particles, without local fields or spin–orbit coupling. The free electrons' damping isn't calculated, but taken as 0.1 eV. The transitions between bands are smeared by 0.1 eV, and their lifetimes, which would smooth peaks and dips, are left out.", "A reflectance is a flat surface's at normal incidence, and the colour is that of its mirror reflection in daylight. They and ε are means over polarisations. The film is free-standing and has that mean ε, and the sunlight is AM1.5G. The sphere is far smaller than the wavelength, and a value for a range is a mean over photon energy.", "The lowest plasmon is taken as the first energy at which ε₁ rises through zero with an ε₂ under 2, or under 5 if that zero is sharp. The strongest peak of energy loss can lie far higher. Over 8 eV ε₁ often grazes zero, so the plasmon can be many eV wide, and another zero could have counted. Its energy hasn't been tested against measurement."], "values": {"unscreened_plasma_energy_of_free_electrons_eV": 5.22, "least_unscreened_plasma_energy_over_polarisations_eV": 4.44, "polarisation_of_plasmon_and_onset": "across c", "lowest_plasmon_eV": 18.53, "interband_onset_eV": null, "reflectance_percent": {"450 nm": 48, "550 nm": 52, "633 nm": 54, "650 nm": 54}, "permittivity_at_633_nm": {"ε1": -3.9, "ε2": 15}, "interband_ε2": {"0.5 eV": 42, "0.75 eV": 25, "1 eV": 21, "1.25 eV": 18, "1.5 eV": 15, "2 eV": 15, "3 eV": 8.2, "5 eV": 7.8}, "plasmonic_quality_−ε1/ε2_at_633_nm": 0.26, "colour_CIELAB": {"L*": 77, "a*": 0, "b*": 5, "C*": 5}, "sunlight_absorbed_by_an_opaque_piece_percent": 43, "daylight_through_a_10_nm_film_percent": 34, "width_of_hyperbolic_range_eV": 0.0, "absorption_of_a_small_sphere_in_water_um2_per_um3": {"400 to 700 nm": 19, "700 to 1350 nm": 7.3}, "mean_interband_ε2_from_800_to_2500_nm": 22}, "structure": {"cell": {"a": 7.134, "c": 2.926}, "sites": [["Mg", "2a", 0, 0, 0], ["Rh", "4g", 0.1523, 0.6523, 0], ["Al", "4h", 0.3571, 0.8571, 0.5]], "relaxed_in": "r²SCAN", "starting_structure": "a calculated one from the Alexandria database"}, "ground_state": {"method": "r²SCAN", "program": "dft", "energy_above_hull_meV_per_atom": 76, "magnetic_order": "none"}, "notes_on_the_results": {"notes": ["The free electrons' plasma energy is 5.22 eV (5.6 across c and 4.4 along c). The plasmon is given for light polarised across c, where the crystal conducts best. That polarisation's ε₁ first rises through zero at 4.45 eV, but with an ε₂ of 5.8 that is too damped to count as a plasmon. The lowest zero that is sharp, or has little loss, is the plasmon at 18.53 eV.", "For light polarised across c, the ε₂ of the transitions between bands is already over 1 at 0.3 eV, the lowest energy that is looked at, so no onset is given. A clear window, in which it stays under 1 just above the plasmon, is looked for only where the plasmon lies under 5 eV.", "At 633 nm, by axis, ε is −9.5 + 19i across c and 7.3 + 7.9i along c. Depending on the polarisation, it reflects 64% across c and 32% along c, a contrast of 32 points.", "The absorption of a small sphere of it in water has no strong, clear peak between 0.5 and 5 eV, but rises to 52 μm² per μm³ by 5 eV. The sphere's plasmon needs ε₁ near −3.5 and a small ε₂.", "From 1.11 eV to 4.45 eV, ε₁ is negative for one polarisation and positive for another, and that is the widest of several such stretches. But to count as hyperbolic it has to be larger in size than ε₂ in both, and no such range is 0.05 eV wide. Within that stretch it comes nearest at 1.32 eV, where ε is −15 + 23i across c and 4.2 + 6.3i along c."]}, "run_times": {"this_property": ["r²SCAN single point with independent-particle optics (10 atoms, 400 k-points, 200-point k-mesh for the optics, 119 bands, k·p interpolation between the k-points): 60 s on 4 vCPUs (AMD EPYC)."]}}